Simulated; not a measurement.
{"formula": "RbTaMoO6", "space_group": "Imma", "property": "spin–orbit splittings at the band edges", "method": {"name": "r²SCAN with spin–orbit coupling", "program": "dft", "known_error": "In our tests on 11 semiconductors with no atom heavier than tellurium, r²SCAN's split-off energies were typically 5% under the measured ones (in Carrier and Wei, arXiv:cond-mat/0403409), while its gaps are usually too narrow, and its spin splittings have had only one test against measurement (Sakano et al., arXiv:1205.3005)."}, "notes": ["The bands, and so the gap, were made self-consistent with spin–orbit coupling, with no atom moved.", "The crystal has an inversion, which with time reversal keeps every level twofold, so no band's spins are split.", "Coordinates of k are in the reciprocal axes of the conventional cell.", "The remaining notes are on the crystal's structure and ground state.", "The gap in r²SCAN is typically 20 to 30% too narrow, by our tests."], "structure": {"cell": {"a": 7.284, "b": 7.346, "c": 10.365}, "sites": [["Rb", "4e", 0, 0.25, 0.6336], ["Ta", "4a", 0, 0, 0], ["Mo", "4c", 0.25, 0.25, 0.25], ["O", "4e", 0, 0.25, 0.3071], ["O", "4e", 0, 0.25, 0.9344], ["O", "16j", 0.1902, 0.0679, 0.1276]], "relaxed_in": "r²SCAN", "starting_structure": "a calculated one from the Alexandria database"}, "values": {"r²SCAN_gap_without_the_coupling_eV": 2.57, "r²SCAN_gap_with_the_coupling_eV": 2.55, "valence_top_at": "near k = (0.01, 0.67, 0)", "conduction_bottom_at": "Γ", "valence_spin_splitting_meV": 0, "valence_spin_splitting_coefficient_α_eV_Å": 0, "conduction_spin_splitting_meV": 0, "conduction_spin_splitting_coefficient_α_eV_Å": 0}, "ground_state": {"method": "r²SCAN", "program": "dft", "energy_above_hull_meV_per_atom": 31, "magnetic_order": "none"}, "notes_on_the_results": {"notes": ["Without the coupling, neither edge is a threefold level that lies clear of the other bands, so no split-off energy is given.", "The remaining notes are on the crystal's structure and ground state.", "The crystal lies 31 meV per atom above another structure of this formula, one from our own calculations in space group Ima2."]}, "run_times": {"this_property": ["r²SCAN+SOC single point with band energies (18 atoms, 45 k-points, with a search for the band edges over many further k-points): 17 s on 16 vCPUs (AMD EPYC)."]}}